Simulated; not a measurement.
{"material": "amorphous Ge₄₂Si₁₄Te₂₇Se₁₇", "family": "selector and phase-change alloys", "design": {"base": "Ge", "second": "Si", "second_percent": 14, "third": "Se", "third_percent": 17, "fourth": "Te", "fourth_percent": 27}, "nominal_atomic_percent": {"Ge": 42.0, "Se": 17.0, "Si": 14.0, "Te": 27.0}, "method": "One cell of this glass, which learned potentials quenched from the melt and DFT then relaxed. One cell's values scatter about the glass's. The melts were cooled under a load, which was chosen to bring six trial glasses near their measured densities. So fast a quench leaves more disorder than a real glass has, and the composition may really crystallise or unmix. VASP then calculated the cells in r²SCAN+rVV10 at one k-point, without spin. A cell counts as relaxed if no force is over 0.15 eV/Å. A learned potential proposes how the ions follow a strain or a field, and directions in which it slides are pinned. That can leave one cell's modulus a fifth too high. The moduli are Voigt's averages, an upper bound. Neighbours are counted within 0.4 Å of the sum of their covalent radii but not across four-membered rings, and their means are over the atoms. The mean bond length averages each kind of bond's median. The formation energy is from the elements' crystals and molecules, whose runs had their own cutoff and k-meshes, with no correction. The electrons' responses are plain r²SCAN's. The spectrum is of independent electrons on a finer mesh, with the empty bands raised by HSE06's shift. Tauc's line is fitted where α is 100,000 to 400,000 per cm. The index is at 1550 nm, from that spectrum alone. The index leaves out the defects' absorption, below the Tauc gap or under 0.25 eV in r²SCAN. A nearly gapless cell's index can be a fifth from the others'.", "check_against_measurements": {"summary": "Against measurements on chalcogenide films and glasses, this method's mean error, and its root-mean-square error in a change, were: density 3% low and 4% (32 cases, and 1 with no value); Young's modulus 14% low and 20% (32 cases); index 7% high and 11% (18 cases); dielectric constant κ 4% high and 24% (8 cases, and 2 with no value); Tauc gap 22% low and 29% (27 cases). Over amorphous materials of all sorts, they were 1% high and 2% for 50 bond lengths, and 1% high and 13% for 53 coordination numbers. Between like materials the Tauc gap did no better than predicting no change. There were too few cases to judge dielectric constant κ. No formation energy or thermal conductivity was compared.", "properties": {"density": {"bar": "met", "least_change_taken_as_resolved": "10%"}, "Young's modulus": {"bar": "missed, with an error in a change of 20%, against a bar of 13% and 44% for predicting no change", "least_change_taken_as_resolved": "22%"}, "refractive index": {"bar": "missed, with an error in a change of 11%, against a bar of 3.5% and 22% for predicting no change", "least_change_taken_as_resolved": "13%"}, "mean bond length": {"bar": "missed, with an error in a change of 2.7% among films, against a bar of 2% and 22% for predicting no change", "least_change_taken_as_resolved": "4%"}, "mean coordination number": {"bar": "missed, with an error in a change of 13% (15% among films), against a bar of 10% and 69% for predicting no change", "least_change_taken_as_resolved": "17%"}}, "failed": {"Tauc gap, between like materials": "an error in a change of 29%, against a bar of 9% and 24% for predicting no change"}}, "atoms_in_the_cell": {"Ge": 42, "Se": 17, "Si": 14, "Te": 27}, "density_g_per_cm3": 4.769, "youngs_modulus_gpa": 35.099, "mean_coordination": 3.12, "mean_bond_length_angstrom": 2.508, "formation_energy_ev_per_atom": -0.008, "refractive_index": 4.13, "tauc_gap_ev": 0.472, "bulk_modulus_gpa": 24.799, "shear_modulus_gpa": 13.883, "hse06_gap_between_levels_at_gamma_ev": 0.564, "failures": ["It gave no response to a field. Its ε∞ was very uneven or far too large, as a level in the gap can make it, and is left out."], "structure_from_the_learned_potential": {"cubic_cell_side_angstrom": 14.153, "positions_angstrom": {"Ge": [[5.025, 10.91, 4.077], [8.042, 10.604, 10.122], [7.367, 7.196, 3.94], [5.179, 4.712, 8.517], [10.185, 9.377, 10.484], [3.41, 7.626, 3.719], [2.495, 7.986, 13.599], [9.461, 3.397, 0.727], [7.127, 6.9, 14.121], [7.214, 13.915, 4.858], [1.715, 12.825, 3.089], [1.354, 10.399, 2.577], [1.533, 6.578, 9.893], [7.396, 11.455, 4.538], [1.478, 8.977, 4.702], [3.079, 9.905, 0.857], [2.413, 5.69, 0.261], [8.718, 2.908, 12.513], [2.354, 13.751, 10.343], [7.495, 4.597, 11.235], [2.509, 5.569, 2.68], [2.175, 2.267, 0.697], [0.228, 3.298, 5.324], [11.726, 10.644, 8.862], [2.542, 8.547, 11.153], [1.541, 12.855, 5.772], [4.297, 4.61, 6.136], [4.802, 9.154, 2.36], [2.122, 2.662, 7.039], [8.507, 10.365, 2.581], [8.497, 13.063, 10.169], [0.272, 5.006, 3.488], [5.038, 0.863, 4.03], [7.474, 4.745, 3.588], [5.743, 5.967, 12.212], [0.726, 13.478, 8.407], [0.143, 8.585, 13.691], [2.37, 4.451, 10.964], [10.127, 11.531, 7.177], [4.215, 10.468, 11.371], [3.902, 4.539, 12.89], [1.766, 13.922, 0.821]], "Se": [[10.381, 9.046, 3.403], [10.576, 1.229, 7.357], [0.162, 1.635, 8.16], [9.83, 7.206, 9.556], [7.032, 13.944, 7.247], [9.942, 13.404, 12.05], [7.315, 0.369, 0.677], [9.905, 11.873, 1.299], [10.052, 6.45, 6.246], [7.389, 3.935, 8.942], [4.224, 12.813, 2.825], [13.255, 6.699, 9.758], [13.016, 6.919, 3.927], [12.468, 4.063, 6.598], [6.637, 0.123, 11.085], [14.038, 13.454, 13.515], [13.06, 6.673, 12.997]], "Si": [[8.196, 0.58, 12.693], [9.183, 13.633, 7.907], [9.164, 8.233, 5.134], [7.011, 8.463, 1.874], [9.438, 6.899, 13.371], [8.396, 10.145, 6.295], [13.639, 7.334, 7.609], [9.336, 14.044, 1.702], [9.548, 5.785, 11.314], [9.25, 0.718, 3.93], [11.166, 0.407, 5.282], [1.254, 12.371, 12.035], [0.233, 4.948, 13.736], [12.337, 6.235, 5.992]], "Te": [[0.367, 3.159, 11.943], [10.517, 5.815, 1.189], [9.677, 3.252, 3.482], [3.229, 3.105, 3.101], [5.263, 7.208, 5.57], [6.489, 4.566, 1.171], [13.309, 1.148, 4.159], [4.154, 12.064, 9.379], [10.917, 3.64, 11.317], [13.695, 9.815, 7.314], [13.449, 3.626, 1.508], [10.364, 9.246, 13.103], [3.711, 2.754, 9.539], [4.396, 2.052, 13.294], [6.667, 9.918, 12.21], [3.562, 0.405, 6.352], [4.977, 6.976, 9.944], [13.233, 9.99, 1.407], [11.158, 1.171, 0.571], [3.23, 10.629, 6.014], [3.451, 12.084, 13.467], [0.234, 10.046, 11.435], [1.927, 6.661, 7.308], [6.535, 3.266, 5.507], [6.757, 9.597, 8.093], [12.606, 12.925, 9.776], [11.651, 12.107, 5.192]]}}, "structure_relaxed_by_dft": {"cubic_cell_side_angstrom": 14.205, "positions_angstrom": {"Ge": [[5.017, 10.934, 4.151], [8.119, 10.623, 10.095], [7.434, 7.235, 3.951], [5.201, 4.737, 8.574], [10.258, 9.369, 10.464], [3.387, 7.65, 3.76], [2.544, 8.017, 13.662], [9.642, 3.36, 0.708], [7.162, 6.981, 0.022], [7.19, 13.974, 4.854], [1.728, 12.856, 3.069], [1.342, 10.422, 2.603], [1.53, 6.604, 9.973], [7.384, 11.507, 4.545], [1.474, 9.014, 4.726], [3.079, 9.916, 0.899], [2.432, 5.705, 0.316], [8.655, 2.911, 12.629], [2.417, 13.79, 10.345], [7.495, 4.691, 11.375], [2.455, 5.616, 2.746], [2.241, 2.352, 0.786], [0.154, 3.264, 5.369], [11.776, 10.647, 8.837], [2.609, 8.574, 11.221], [1.491, 12.903, 5.749], [4.372, 4.638, 6.118], [4.79, 9.192, 2.443], [2.152, 2.648, 7.037], [8.515, 10.405, 2.605], [8.556, 13.102, 10.179], [0.227, 5.061, 3.57], [4.968, 0.784, 4.06], [7.519, 4.767, 3.582], [5.715, 6.09, 12.306], [0.728, 13.43, 8.437], [0.172, 8.63, 13.67], [2.38, 4.471, 11.061], [10.151, 11.564, 7.183], [4.289, 10.494, 11.396], [3.943, 4.549, 12.985], [1.888, 14.011, 0.817]], "Se": [[10.43, 9.048, 3.333], [10.603, 1.222, 7.319], [0.205, 1.557, 8.136], [9.826, 7.16, 9.638], [7.081, 14.059, 7.261], [10.007, 13.551, 12.049], [7.314, 0.394, 0.697], [9.773, 11.872, 1.161], [10.046, 6.555, 6.303], [7.426, 3.993, 9.088], [4.265, 12.818, 2.834], [13.3, 6.796, 9.8], [13.013, 6.999, 3.968], [12.368, 4.074, 6.537], [6.663, 0.076, 11.123], [0.005, 13.562, 13.502], [13.133, 6.681, 13.019]], "Si": [[8.196, 0.564, 12.747], [9.226, 13.678, 7.905], [9.224, 8.322, 5.118], [7.004, 8.539, 1.915], [9.491, 7.007, 13.472], [8.423, 10.208, 6.281], [13.656, 7.341, 7.616], [9.323, 14.051, 1.688], [9.581, 5.822, 11.453], [9.235, 0.68, 3.905], [11.152, 0.38, 5.234], [1.351, 12.412, 12.06], [0.249, 4.992, 13.82], [12.318, 6.268, 6.012]], "Te": [[0.403, 3.155, 12.085], [10.592, 5.804, 1.194], [9.697, 3.222, 3.44], [3.365, 3.21, 3.211], [5.312, 7.228, 5.551], [6.4, 4.686, 1.209], [13.255, 1.141, 4.075], [4.326, 12.143, 9.453], [10.9, 3.638, 11.484], [13.716, 9.831, 7.235], [13.501, 3.669, 1.544], [10.512, 9.29, 13.086], [3.683, 2.772, 9.594], [4.353, 1.997, 13.356], [6.74, 9.902, 12.186], [3.571, 0.306, 6.385], [4.966, 7.011, 9.952], [13.297, 10.014, 1.344], [11.2, 1.103, 0.551], [3.187, 10.683, 6.067], [3.526, 12.063, 13.561], [0.277, 10.12, 11.398], [1.882, 6.611, 7.366], [6.686, 3.367, 5.589], [6.845, 9.53, 8.092], [12.571, 12.961, 9.734], [11.645, 12.138, 5.145]]}}, "run_times": ["melt and quench on a learned NEP in LAMMPS, and an anneal on PET-MAD-S 1.6, 6 runs (100 atoms): 1,111 to 1,126 s each on 4 vCPUs (AMD EPYC).", "r²SCAN+rVV10 relaxation in VASP, 6 runs (100 atoms): 386 to 957 s each on 16 vCPUs (AMD EPYC, Intel Xeon).", "r²SCAN response to a field in VASP, 3 runs (100 atoms): 1,345 to 1,842 s each on 16 vCPUs (Intel Xeon).", "r²SCAN+rVV10 force constants in VASP, 3 runs (100 atoms): 483 to 786 s each on 16 vCPUs (AMD EPYC).", "r²SCAN+rVV10 elastic constants in VASP, 6 runs (100 atoms): 555 to 805 s each on 16 vCPUs (AMD EPYC, Intel Xeon).", "HSE06 levels in VASP, 4 runs (100 atoms): 135 to 186 s each on 16 vCPUs (AMD EPYC).", "r²SCAN optical spectrum in VASP, 4 runs (100 atoms): 369 to 528 s each on 16 vCPUs (AMD EPYC, Intel Xeon).", "r²SCAN response to a field in VASP, with no result: 64 s on 16 vCPUs (AMD EPYC)."]}